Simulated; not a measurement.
{"material": "amorphous La₄₆Hf₃₈Si₁₆ oxynitride with 6% N", "nominal_atomic_percent": {"Hf": 13.98, "La": 16.92, "N": 3.79, "O": 59.42, "Si": 5.89}, "how_its_cells_were_made": "The learned potential PET-MAD-S 1.6 cooled 6 melts of about 100 atoms (starting temperature 4300 to 4500 K) at 94 to 99 K/ps, with its pressure corrected to DFT's, to 45% of their starting temperature, and then to 300 K in a few ps. VASP, in r²SCAN+rVV10 without spin, then relaxed each glass's atoms and volume at 0 K. Springs kept the hot anions from pairing. So fast a quench leaves more disorder than a real glass has, and the composition may really crystallise or unmix.", "cell": "Number 6 of 6. One cell's values scatter about the glass's.", "atoms_in_the_cell": {"Hf": 14, "La": 16, "N": 4, "O": 58, "Si": 6}, "structure": {"method": "A learned potential's quench, last relaxed in r²SCAN+rVV10 by our DFT code.", "cubic_cell_side_angstrom": 11.312, "positions_angstrom": {"Hf": [[1.32, 3.78, 0.9], [3.46, 0.98, 6.18], [3.79, 8.97, 6.42], [5.58, 0.11, 3.8], [5.08, 3.25, 4.63], [7.0, 2.94, 9.64], [4.5, 2.39, 1.11], [10.81, 9.87, 2.48], [7.48, 0.25, 1.32], [4.65, 5.04, 10.53], [10.23, 2.45, 2.77], [10.43, 6.14, 2.27], [9.93, 9.6, 10.56], [1.9, 2.88, 8.58]], "La": [[7.46, 8.23, 1.55], [4.31, 5.31, 7.09], [1.96, 0.92, 3.07], [10.05, 2.13, 10.03], [1.26, 6.36, 8.91], [4.33, 8.55, 10.63], [7.68, 6.14, 5.05], [7.01, 10.69, 9.26], [8.45, 9.76, 5.25], [8.29, 2.55, 6.05], [0.68, 4.17, 5.19], [4.26, 6.01, 2.65], [0.8, 7.99, 5.2], [7.52, 4.29, 1.61], [8.08, 6.21, 9.8], [11.24, 0.38, 6.41]], "N": [[2.3, 10.17, 10.01], [2.2, 10.39, 6.87], [3.11, 1.03, 8.38], [7.18, 10.3, 3.16]], "O": [[6.49, 1.68, 4.73], [2.03, 4.37, 7.37], [9.82, 8.08, 2.74], [3.76, 8.22, 1.83], [7.3, 9.32, 7.29], [6.56, 6.48, 3.05], [3.95, 1.61, 4.13], [10.9, 2.69, 0.82], [2.13, 7.65, 10.85], [4.26, 2.8, 6.49], [8.93, 0.29, 6.3], [3.27, 8.41, 4.43], [8.42, 3.96, 10.69], [5.72, 1.07, 1.97], [1.49, 9.48, 2.92], [9.6, 7.54, 6.01], [2.65, 7.45, 6.97], [0.45, 6.18, 3.85], [7.53, 6.61, 7.42], [6.11, 7.94, 9.15], [7.64, 1.24, 10.78], [10.99, 0.55, 2.68], [0.34, 6.2, 6.64], [10.73, 9.94, 4.62], [2.54, 2.05, 1.2], [6.12, 4.71, 9.07], [8.75, 6.25, 1.02], [9.23, 10.34, 1.09], [9.49, 4.5, 3.03], [5.29, 3.72, 2.64], [10.03, 6.14, 8.53], [8.44, 2.63, 8.33], [5.42, 7.64, 6.47], [4.32, 9.83, 8.35], [4.73, 10.74, 5.59], [9.48, 4.88, 6.12], [6.54, 4.31, 5.58], [5.59, 6.43, 0.29], [10.36, 2.38, 4.84], [3.81, 10.6, 2.93], [3.62, 6.11, 9.26], [3.38, 4.49, 0.78], [3.84, 3.23, 9.46], [0.09, 8.57, 9.54], [1.1, 3.8, 10.12], [0.92, 3.3, 2.95], [4.52, 1.08, 10.83], [0.2, 1.97, 8.13], [0.33, 9.51, 0.55], [8.44, 8.44, 10.48], [0.47, 5.58, 1.0], [1.7, 1.6, 5.47], [5.83, 3.45, 0.03], [3.85, 4.94, 4.72], [5.82, 1.51, 8.64], [8.4, 1.98, 2.13], [9.51, 11.07, 9.42], [6.47, 10.06, 0.19]], "Si": [[1.3, 9.01, 10.6], [3.12, 9.15, 2.97], [2.81, 10.62, 8.49], [10.04, 6.21, 6.91], [4.35, 1.65, 9.35], [6.58, 7.9, 7.61]]}}, "density": {"method": "The volume that VASP's r²SCAN+rVV10 gave after the learned potential's quench.", "known_error": "It was 4% from the measured density (root mean square) in 45 oxide glasses and dense films.", "g_per_cm3": 6.74}, "thermal_conductivity": {"method": "Calculated by the harmonic theory of Allen and Feldman, in r²SCAN+rVV10 without spin, by our plane-wave PAW DFT code. That relaxed the cell's atoms again at its volume, to 0.003 eV/Å, and found its force constants by perturbation theory, at 500 eV and Γ. They were interpolated to 4×4×4 wavevectors, with the long-ranged forces of the Born charges. A mode's diffusivity sums its couplings to the others by the heat flux, and we gave that sum's delta function a Gaussian's standard deviation of 1 meV, which is four spacings of the lower half of the modes. The modes have Bose–Einstein statistics, and the structure is frozen at every temperature. Anharmonicity, the long free paths of sound waves, any electrons' heat and a film's interfaces are left out.", "known_error": "It usually reads low, and it failed its check on films. For about 55 bulk oxide glasses at room temperature, it gave a median 0.8 of the measured value, and 0.65 to 1.1 for eight in ten. About a quarter of those were measured as diffusivities, which we multiplied by our own heat capacities. For 19 oxide and nitride films the median was 0.8 too, but that range was 0.5 to 1.6, and it predicted the changes between one laboratory's films no better than assuming none. In–Zn and In–Ga–Zn oxides read 0.45 to 0.75, and no oxide of Hf or Zr could be checked. Other temperatures are nearly unchecked, and the cold values can be much lower still, as Si₃N₄'s was at 100 K.", "at_300_k_w_per_m_k": 0.663, "along_x_y_and_z_at_300_k_w_per_m_k": [0.673, 0.675, 0.642], "by_temperature_w_per_m_k": {"100 K": 0.362, "150 K": 0.481, "200 K": 0.565, "250 K": 0.623, "300 K": 0.663, "400 K": 0.713, "500 K": 0.74, "600 K": 0.756}}, "dielectric_response": {"method": "Perturbation theory in r²SCAN+rVV10 by our DFT code, on a shifted 2×2×2 mesh, with the ions' part from the harmonic modes at Γ. One soft mode can dominate that part in a cell.", "known_error": "These weren't themselves checked against measurements. In 356 oxide cells both constants were a median 2% above those of a method in VASP, whose static constant erred by about 25% against measured oxides. That one was 1.6 to 1.8 times too high for five of nine films with much La or Zr, and only 0.4 to 0.6 of the four highest measured constants, those of Nb₂O₅, SrTa₂O₆, LaLuO₃ and a bismuth borate.", "electronic_dielectric_constant": 3.98, "static_dielectric_constant": 19.4, "mean_born_charges_e": {"Hf": 4.72, "La": 4.14, "N": -2.7, "O": -2.42, "Si": 3.13}}, "run_times": ["r²SCAN+rVV10 relaxation, perturbation theory with a field and Allen–Feldman sums in our DFT code (98 atoms): 752 s on 16 vCPUs (AMD EPYC)."]}